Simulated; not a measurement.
{"formula": "C20H12FeN8Pt", "space_group": "P-1", "property": "effective masses", "method": {"name": "r²SCAN+rVV10 without spin–orbit coupling or phonons, as the bare bands' conductivity masses, averaged over each edge's carriers at 300 K", "program": "The DFT code and BoltzTraP2 26.3.1"}, "notes": ["A carrier's mass is the harmonic mean over directions.", "The distance to the next band is the least at one k-point, among the states within 0.1 eV of the edge.", "A density-of-states mass gives the effective density of states at 300 K, and can lie under the conductivity mass where a band isn't parabolic.", "Spin–orbit coupling on its heavy atoms can change the masses markedly.", "Values are capped at 50 mₑ. A heavier mass is only rough, and the interpolation's noise can make it far too light.", "Coordinates of k are in the reciprocal axes of the conventional cell.", "The remaining notes are on the crystal's structure and ground state.", "The gap in r²SCAN+rVV10 is typically 20 to 30% too narrow, by our tests."], "caution": "Some of these results are doubtful; see the notes after them.", "values": {"electron_mass_mₑ": 24, "electron_masses_by_direction_mₑ": {"at 4° from b": 9.8, "at 20° from c": "over 50", "at 9° from the normal to the bc plane": "over 50"}, "electron_mass_within_layers_mₑ": 18, "electron_density_of_states_mass_mₑ": 15, "effective_density_of_conduction_states_at_300_K_per_cm3": 1.4e+21, "conduction_bottom_at": "Γ", "distance_to_the_next_conduction_band_eV": 0.3, "hole_mass_mₑ": 3.0, "hole_masses_by_direction_mₑ": {"at 10° from [1−10]": 1.8, "at 10° from [110]": 2.2, "normal to the ab plane": "over 50"}, "hole_mass_within_layers_mₑ": 2.0, "hole_density_of_states_mass_mₑ": 5.2, "effective_density_of_valence_states_at_300_K_per_cm3": 3e+20, "valence_top_at": "Γ", "distance_to_the_next_valence_band_eV": 0.01}, "structure": {"cell": {"a": 7.058, "b": 7.068, "c": 9.916, "alpha": 72.4, "beta": 74.95, "gamma": 89.86}, "sites": [["Fe", "1a", 0, 0, 0], ["Pt", "1e", 0.5, 0.5, 0], ["C", "2i", 0.0571, 0.2393, 0.4907], ["C", "2i", 0.0802, 0.6138, 0.7109], ["C", "2i", 0.0805, 0.3221, 0.3391], ["C", "2i", 0.1308, 0.7806, 0.4091], ["C", "2i", 0.1407, 0.8612, 0.2589], ["C", "2i", 0.213, 0.1738, 0.5536], ["C", "2i", 0.2677, 0.6332, 0.6109], ["C", "2i", 0.295, 0.7168, 0.4618], ["C", "2i", 0.3057, 0.6997, 0.9762], ["C", "2i", 0.3188, 0.3063, 0.9777], ["N", "2i", 0.0161, 0.0916, 0.7896], ["N", "2i", 0.188, 0.8145, 0.9733], ["N", "2i", 0.1968, 0.1073, 0.6946], ["N", "2i", 0.2033, 0.1929, 0.974], ["H", "2i", 0.0635, 0.5477, 0.8275], ["H", "2i", 0.2254, 0.3368, 0.2626], ["H", "2i", 0.2803, 0.8841, 0.176], ["H", "2i", 0.3602, 0.178, 0.4828], ["H", "2i", 0.3908, 0.5798, 0.6544], ["H", "2i", 0.439, 0.7348, 0.3838]], "relaxed_in": "r²SCAN+rVV10", "starting_structure": "a measured one from the Crystallography Open Database"}, "ground_state": {"method": "r²SCAN+rVV10", "program": "dft", "energy_above_hull_meV_per_atom": 250, "magnetic_order": "none"}, "notes_on_the_results": {"notes": ["Electrons, whose edge lies at Γ: 9.82 mₑ at 4° from b, 58 at 20° from c and 150 at 9° from the normal to the bc plane, with a harmonic mean of 23.9. Within the layers the mass runs from 9.83 mₑ at 3° from b to 120 at 3° from a, with a harmonic mean of 18.2, or 16.4 with the heavier counted as 50. Their density-of-states mass, with all bands and valleys, is 14.9 mₑ. At the edge's own wavevector, the next band lies 0.52 eV higher. Among the states within 0.1 eV of the edge, that vertical distance falls to about 0.30 eV.", "Holes, whose edge lies at Γ: 1.82 mₑ at 10° from [1−10], 2.24 at 10° from [110] and 68 normal to the ab plane, with a harmonic mean of 2.97. Within the layers the mass runs from 1.82 mₑ at 10° from [1−10] to 2.24 at 10° from [110], with a harmonic mean of 2.01. Their density-of-states mass, with all bands and valleys, is 5.20 mₑ. At the edge's own wavevector, the next band lies 0.09 eV lower. Among the states within 0.1 eV of the edge, that vertical distance falls to about 0.01 eV.", "HSE06 puts the conduction bottom at zone-boundary point k = (0, 0, 0.5), so the electrons' masses may differ from these.", "HSE06 puts the valence top at zone-boundary point k = (0, 0, 0.5), so the holes' masses may differ from these.", "With spin–orbit coupling the valence top is at the zone-boundary point k = (0, 0, 0.5), so the holes' masses may differ from these.", "The gap of these bands, 1.65 eV, is well under HSE06's with spin–orbit coupling, 2.79, but HSE06 can overstate the gaps of such compounds, so either may be the nearer."], "on_the_method": {"known_error": "We have no test on bands as narrow as its electrons', whose masses depend strongly on the functional, and whose real carriers often hop as small polarons."}}, "run_times": {"this_property": ["r²SCAN+rVV10 single point with band energies, 6 runs (42 atoms, 30 k-points): from 8 s (bands at 2 k-points) to 62 s (bands at 320 k-points) on 16 vCPUs (AMD EPYC), summing to 3.3 min.", "BoltzTraP2, band interpolation and Boltzmann transport (42 atoms, 5 bands, 591 irreducible k-points): 7 s on 4 vCPUs (AMD EPYC).", "Together these used 53 vCPU-minutes."]}}